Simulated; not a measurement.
{"material": "amorphous Zn₀.₈Tm₀.₂O₀.₉₄N₀.₁ on GaN", "family": "amorphous insulators on GaN and silicon carbide", "design": {"channel": "GaN", "host": "Zn", "guest": "Tm", "share": 0.2, "nitrogen": 0.1}, "what": "one cell of amorphous Zn₀.₈Tm₀.₂O₀.₉₄N₀.₁", "formula": "Tm13Zn52N7O61", "method": "Quenched from the melt with the learned potential PET-MAD, which also gave the vibrations, and relaxed with its cell in r²SCAN (our DFT code). The gap with vibrations is from one snapshot, so its difference from the gap at rest is noisy. A gap is at Γ. It passes over one filled level for every 20 anions, and up to as many empty ones that are spread over fewer than ten atoms. The optical permittivity is from r²SCAN in VASP.", "check_against_measurements": {"summary": "Barriers for holes were compared with 18 photoemission values from three groups, mostly of simple oxides on GaN. A change of insulator within one group's values was 0.63 eV off, against 1.03 eV for predicting no change, but among the metal oxides alone it was hardly better than predicting no change. Barriers for electrons failed the same check (1.6 eV off, no better than no change), and oxynitrides, the interface's own dipole and the other properties are unchecked.", "properties": {"barrier for holes": {"bar": "missed, with an error in a change of 0.63 eV, where 0.5 was allowed and predicting no change gives 1.03", "least_change_taken_as_resolved": "0.65 eV"}}, "failed": {"barrier for electrons": "an error in a change of 1.63 eV, against a bar of 0.50 and 1.60 for predicting no change"}}, "known_limit": "Against 12 measured cases on GaN and SiC, ten of this method's conduction edges were within about 0.8 eV, as often high as low. MgO's was about 3 eV too low, and that of an oxide of Al and Ti 1.5 eV too high. So a change in the barrier for electrons between insulators was no better than predicting none. Where our DFT code holds a lanthanide's 4f shell in the core, it uses pslibrary's PAW files with an added f projector. That projector was set by agreement with VASP, so a repeat in VASP isn't wholly independent.", "caveats": ["The learned potential treated Tm as Lu. DFT has Tm with its 4f shell in the core, so the edges leave out any 4f levels.", "By our own rule, a cell is partly crystallised if its cations' strongest Bragg peak is over half a perfect crystal's. Glassy ones have 0.15 to 0.4 of it, and some lie between.", "The hybrid's gaps of these glasses can miss those of real films by about 2 eV either way. Silica's is 9.9 eV against a measured 8.9 (Afanas'ev and Stesmans, 2000), and MgO's barriers on GaN are 2.3 eV for holes and 0.1 for electrons, against a measured 1.2 and 2.8 (Supardan and colleagues, 2019)."], "quench_ps": 15.6, "partly_crystallised": false, "density_g_cm3": 6.308, "optical_permittivity_zz": 4.272, "gap_ev": {"r2scan": 1.635, "hse06": 2.688, "dielectric_dependent_pbe0": 3.27, "dielectric_dependent_pbe0_with_vibrations": 3.117}, "cations": {"Tm": {"anions_around": 5.923, "median_bond_angstrom": 2.237}, "Zn": {"anions_around": 3.712, "median_bond_angstrom": 1.973}}, "largest_force_left_ev_angstrom": 0.017, "structure_from_learned_potential": {"lattice_angstrom": [[12.071, 0.0, 0.0], [0.0, 12.071, 0.0], [0.0, 0.0, 12.071]], "sites_fractional": [["Zn", 0.5163, 0.0947, 0.8191], ["Zn", 0.2459, 0.437, 0.3983], ["N", 0.2503, 0.6016, 0.7156], ["O", 0.0472, 0.2772, 0.5268], ["O", 0.3368, 0.9535, 0.0487], ["O", 0.471, 0.2311, 0.4859], ["Zn", 0.7102, 0.177, 0.9505], ["Zn", 0.5133, 0.5715, 0.3849], ["Zn", 0.7409, 0.5091, 0.5064], ["O", 0.2611, 0.3093, 0.6902], ["O", 0.1983, 0.7997, 0.9389], ["Tm", 0.8813, 0.2172, 0.541], ["O", 0.2449, 0.7137, 0.4442], ["Zn", 0.2099, 0.9767, 0.6576], ["Zn", 0.7334, 0.7359, 0.0343], ["O", 0.4407, 0.1117, 0.2429], ["Zn", 0.9948, 0.3924, 0.4158], ["O", 0.8171, 0.2841, 0.6899], ["Zn", 0.6599, 0.7745, 0.7844], ["N", 0.9719, 0.6589, 0.7261], ["O", 0.5754, 0.9737, 0.4267], ["O", 0.7724, 0.46, 0.1219], ["O", 0.158, 0.2595, 0.9632], ["Zn", 0.2865, 0.9551, 0.8961], ["O", 0.3142, 0.8563, 0.6111], ["O", 0.666, 0.5082, 0.3532], ["N", 0.6194, 0.4204, 0.5826], ["Zn", 0.485, 0.3151, 0.8772], ["Zn", 0.3095, 0.4538, 0.7366], ["O", 0.1836, 0.0307, 0.8082], ["O", 0.919, 0.3367, 0.9531], ["Zn", 0.9503, 0.5959, 0.0662], ["Tm", 0.4866, 0.578, 0.9279], ["O", 0.1828, 0.1052, 0.235], ["O", 0.5721, 0.6481, 0.7902], ["Tm", 0.4029, 0.2725, 0.305], ["Zn", 0.7914, 0.9403, 0.8942], ["Zn", 0.3186, 0.2256, 0.5625], ["Zn", 0.6278, 0.3738, 0.1219], ["O", 0.2186, 0.7121, 0.1732], ["Zn", 0.5462, 0.5427, 0.6755], ["O", 0.1276, 0.9613, 0.4124], ["Zn", 0.3166, 0.0418, 0.1743], ["Tm", 0.6099, 0.1102, 0.167], ["O", 0.3114, 0.5397, 0.9762], ["Zn", 0.8025, 0.0754, 0.3617], ["Tm", 0.879, 0.3135, 0.1196], ["Zn", 0.2374, 0.1906, 0.8352], ["O", 0.6733, 0.8474, 0.9381], ["Zn", 0.7533, 0.5188, 0.9656], ["O", 0.9757, 0.1525, 0.0862], ["Zn", 0.0648, 0.8525, 0.0211], ["Zn", 0.5954, 0.7176, 0.5415], ["Tm", 0.6821, 0.8708, 0.3023], ["O", 0.3943, 0.1884, 0.8556], ["Tm", 0.7195, 0.9421, 0.5999], ["O", 0.5802, 0.2895, 0.2564], ["O", 0.5854, 0.8354, 0.6459], ["O", 0.6777, 0.7337, 0.4112], ["Zn", 0.4591, 0.962, 0.3208], ["O", 0.5861, 0.0761, 0.9934], ["O", 0.872, 0.0492, 0.6228], ["N", 0.1071, 0.5018, 0.3836], ["Zn", 0.761, 0.582, 0.2412], ["N", 0.0734, 0.4983, 0.0706], ["Zn", 0.0583, 0.4916, 0.232], ["Zn", 0.9947, 0.1904, 0.9292], ["Zn", 0.097, 0.6504, 0.4246], ["Tm", 0.9857, 0.0134, 0.7645], ["O", 0.756, 0.6404, 0.5905], ["O", 0.7701, 0.0238, 0.2167], ["Zn", 0.9228, 0.7571, 0.8386], ["Zn", 0.4449, 0.8829, 0.6906], ["O", 0.4641, 0.6722, 0.2766], ["Zn", 0.5497, 0.6858, 0.1492], ["N", 0.9785, 0.7568, 0.4436], ["Zn", 0.8302, 0.5888, 0.7207], ["O", 0.4068, 0.442, 0.3972], ["Zn", 0.9734, 0.7638, 0.2649], ["Zn", 0.7458, 0.1478, 0.7367], ["O", 0.3142, 0.8993, 0.2999], ["O", 0.0567, 0.9055, 0.6404], ["O", 0.7248, 0.234, 0.0968], ["Zn", 0.674, 0.3643, 0.7222], ["Zn", 0.9243, 0.0178, 0.1539], ["Tm", 0.9712, 0.9471, 0.4868], ["Zn", 0.3534, 0.4097, 0.0605], ["O", 0.8276, 0.0914, 0.8685], ["O", 0.0275, 0.1831, 0.7726], ["O", 0.8363, 0.3785, 0.4497], ["Zn", 0.0988, 0.2954, 0.6781], ["Zn", 0.8977, 0.3687, 0.7978], ["O", 0.7681, 0.4764, 0.8123], ["O", 0.2332, 0.0941, 0.5554], ["Tm", 0.5169, 0.9107, 0.0056], ["O", 0.7198, 0.1721, 0.4577], ["Zn", 0.5699, 0.1101, 0.5134], ["O", 0.4419, 0.9423, 0.8355], ["O", 0.63, 0.2493, 0.8296], ["Zn", 0.0822, 0.4056, 0.9404], ["Zn", 0.2582, 0.8806, 0.4585], ["O", 0.9597, 0.8971, 0.9069], ["O", 0.9541, 0.1084, 0.4057], ["O", 0.468, 0.6214, 0.5462], ["O", 0.2935, 0.3294, 0.1751], ["Zn", 0.3181, 0.6794, 0.587], ["O", 0.6287, 0.6024, 0.0266], ["Zn", 0.4738, 0.3903, 0.5323], ["O", 0.558, 0.9287, 0.1836], ["Zn", 0.3085, 0.7917, 0.0709], ["Zn", 0.2372, 0.6886, 0.8424], ["O", 0.2571, 0.2748, 0.41], ["O", 0.4527, 0.7393, 0.0223], ["Zn", 0.0947, 0.5641, 0.7278], ["Zn", 0.8254, 0.7221, 0.4621], ["Zn", 0.1429, 0.9378, 0.255], ["N", 0.0169, 0.886, 0.1699], ["O", 0.0109, 0.3247, 0.2443], ["O", 0.7968, 0.8572, 0.7435], ["O", 0.0537, 0.4196, 0.7793], ["O", 0.508, 0.4021, 0.0171], ["O", 0.801, 0.9224, 0.4376], ["O", 0.7111, 0.7329, 0.1901], ["O", 0.4593, 0.45, 0.7883], ["Zn", 0.2011, 0.5898, 0.079], ["Tm", 0.6636, 0.3323, 0.4068], ["O", 0.9242, 0.6174, 0.2284], ["Zn", 0.0075, 0.7522, 0.6086], ["Tm", 0.1375, 0.2455, 0.1422], ["Tm", 0.1341, 0.1475, 0.4171], ["O", 0.8579, 0.6644, 0.9623], ["Zn", 0.3182, 0.7234, 0.2983], ["O", 0.6163, 0.0717, 0.6723]]}, "structure_after_r2scan": {"lattice_angstrom": [[12.413, 0.118, 0.079], [0.118, 12.453, -0.114], [0.079, -0.114, 11.362]], "sites_fractional": [["Zn", 0.509, 0.0842, 0.819], ["Zn", 0.2448, 0.4333, 0.4071], ["N", 0.2445, 0.5984, 0.7187], ["O", 0.0363, 0.2808, 0.5207], ["O", 0.3357, 0.9424, 0.0638], ["O", 0.4579, 0.2235, 0.5125], ["Zn", 0.7008, 0.1744, 0.9496], ["Zn", 0.5002, 0.5502, 0.3883], ["Zn", 0.7188, 0.5362, 0.5155], ["O", 0.2432, 0.3191, 0.7114], ["O", 0.1891, 0.814, 0.9342], ["Tm", 0.8776, 0.217, 0.5178], ["O", 0.2439, 0.7148, 0.4453], ["Zn", 0.1947, 0.9888, 0.6787], ["Zn", 0.7227, 0.729, 0.0267], ["O", 0.4437, 0.1043, 0.2625], ["Zn", 0.0007, 0.3915, 0.3996], ["O", 0.813, 0.2794, 0.6762], ["Zn", 0.6481, 0.7646, 0.7697], ["N", 0.0143, 0.6749, 0.7496], ["O", 0.5946, 0.9757, 0.4349], ["O", 0.7706, 0.447, 0.1285], ["O", 0.1574, 0.2766, 0.9599], ["Zn", 0.277, 0.9634, 0.9081], ["O", 0.2905, 0.8692, 0.629], ["O", 0.6632, 0.5229, 0.3527], ["N", 0.6268, 0.4236, 0.5701], ["Zn", 0.4966, 0.3156, 0.8499], ["Zn", 0.3013, 0.4602, 0.7731], ["O", 0.1752, 0.0546, 0.8382], ["O", 0.9289, 0.3369, 0.9723], ["Zn", 0.9579, 0.6165, 0.052], ["Tm", 0.4916, 0.5791, 0.936], ["O", 0.1869, 0.1017, 0.2376], ["O", 0.5771, 0.635, 0.7912], ["Tm", 0.4057, 0.2664, 0.3197], ["Zn", 0.7688, 0.935, 0.8859], ["Zn", 0.311, 0.2292, 0.5842], ["Zn", 0.6318, 0.3651, 0.1109], ["O", 0.2524, 0.6883, 0.1708], ["Zn", 0.5444, 0.5451, 0.663], ["O", 0.131, 0.9692, 0.4165], ["Zn", 0.3197, 0.0205, 0.2092], ["Tm", 0.6066, 0.1086, 0.1727], ["O", 0.3271, 0.5051, 0.9535], ["Zn", 0.8051, 0.0752, 0.3511], ["Tm", 0.8799, 0.3038, 0.1483], ["Zn", 0.2485, 0.2003, 0.8372], ["O", 0.6597, 0.8399, 0.9329], ["Zn", 0.758, 0.5127, 0.9718], ["O", 0.9803, 0.1483, 0.0959], ["Zn", 0.0553, 0.8594, 0.0098], ["Zn", 0.5577, 0.7366, 0.4983], ["Tm", 0.6957, 0.8722, 0.2982], ["O", 0.4029, 0.1959, 0.8447], ["Tm", 0.7077, 0.9278, 0.5825], ["O", 0.5695, 0.2935, 0.2537], ["O", 0.5657, 0.8333, 0.6396], ["O", 0.7031, 0.7663, 0.4606], ["Zn", 0.4744, 0.9568, 0.338], ["O", 0.5781, 0.0727, 0.9907], ["O", 0.8615, 0.0512, 0.6149], ["N", 0.11, 0.5028, 0.3863], ["Zn", 0.7672, 0.5796, 0.2348], ["N", 0.0835, 0.5308, 0.0513], ["Zn", 0.0719, 0.5058, 0.2196], ["Zn", 0.0168, 0.1973, 0.942], ["Zn", 0.1003, 0.6502, 0.4244], ["Tm", 0.96, 0.0297, 0.7718], ["O", 0.8415, 0.5897, 0.5773], ["O", 0.764, 0.0183, 0.2003], ["Zn", 0.9035, 0.7655, 0.8266], ["Zn", 0.4289, 0.8799, 0.6877], ["O", 0.4885, 0.6924, 0.3174], ["Zn", 0.555, 0.6891, 0.1657], ["N", 0.9906, 0.7655, 0.4474], ["Zn", 0.8904, 0.5653, 0.7356], ["O", 0.4042, 0.4327, 0.4151], ["Zn", 0.9707, 0.7668, 0.2675], ["Zn", 0.7353, 0.1506, 0.7209], ["O", 0.3382, 0.8949, 0.3231], ["O", 0.0483, 0.9199, 0.6546], ["O", 0.7256, 0.227, 0.1052], ["Zn", 0.6912, 0.3791, 0.7169], ["Zn", 0.9113, 0.015, 0.1327], ["Tm", 0.9711, 0.9509, 0.4862], ["Zn", 0.3713, 0.3857, 0.0497], ["O", 0.803, 0.0802, 0.8618], ["O", 0.0031, 0.1939, 0.7755], ["O", 0.8496, 0.3393, 0.3719], ["Zn", 0.0912, 0.2939, 0.6802], ["Zn", 0.8915, 0.3367, 0.8074], ["O", 0.7891, 0.4718, 0.8133], ["O", 0.2116, 0.1135, 0.5854], ["Tm", 0.5094, 0.9071, 0.0086], ["O", 0.7119, 0.1783, 0.442], ["Zn", 0.5753, 0.1199, 0.5179], ["O", 0.4279, 0.9467, 0.8402], ["O", 0.6435, 0.2638, 0.8256], ["Zn", 0.0679, 0.4162, 0.9386], ["Zn", 0.2466, 0.8762, 0.4652], ["O", 0.9354, 0.9033, 0.9085], ["O", 0.9587, 0.1048, 0.3898], ["O", 0.4627, 0.6277, 0.5469], ["O", 0.3082, 0.317, 0.1724], ["Zn", 0.3109, 0.6611, 0.5853], ["O", 0.6301, 0.5958, 0.0385], ["Zn", 0.4768, 0.3722, 0.5676], ["O", 0.5641, 0.9286, 0.1881], ["Zn", 0.3033, 0.7893, 0.0635], ["Zn", 0.1699, 0.7082, 0.8151], ["O", 0.2521, 0.2748, 0.4162], ["O", 0.4561, 0.7343, 0.0307], ["Zn", 0.1036, 0.5413, 0.7023], ["Zn", 0.8483, 0.7138, 0.4818], ["Zn", 0.1046, 0.9702, 0.2494], ["N", 0.0033, 0.8875, 0.1678], ["O", 0.0367, 0.3415, 0.2257], ["O", 0.7851, 0.8383, 0.7298], ["O", 0.0253, 0.4267, 0.7648], ["O", 0.5194, 0.4035, 0.0015], ["O", 0.8133, 0.9311, 0.4196], ["O", 0.7123, 0.729, 0.1965], ["O", 0.4529, 0.4292, 0.7369], ["Zn", 0.2247, 0.5819, 0.0546], ["Tm", 0.6781, 0.346, 0.3873], ["O", 0.9222, 0.6238, 0.225], ["Zn", 0.0298, 0.7646, 0.6172], ["Tm", 0.155, 0.2452, 0.143], ["Tm", 0.1341, 0.1515, 0.4278], ["O", 0.8484, 0.6637, 0.9527], ["Zn", 0.3359, 0.7301, 0.3038], ["O", 0.6131, 0.0636, 0.677]]}, "run_times": ["r²SCAN and HSE06 on the channel's crystal in our DFT code (4 atoms): 11 s on 16 vCPUs (Intel Xeon).", "melt, quench and vibrations of the glass with PET-MAD, 6 runs (133 atoms): 1,304 to 1,911 s each on 4 vCPUs (Intel Xeon).", "r²SCAN relaxation of the glass in our DFT code, 6 runs (133 atoms): 238 to 992 s each on 16 vCPUs (AMD EPYC, Intel Xeon).", "levels of the glass in our DFT code, once with HSE06 and twice with dielectric-dependent PBE0, 6 runs (133 atoms): 801 to 1,155 s each on 16 vCPUs (Intel Xeon).", "melt and quench of the insulator on the channel with PET-MAD, 10 runs (310 atoms): 680 to 1,289 s each on 16 vCPUs (AMD EPYC, Intel Xeon).", "r²SCAN relaxation of the stack in our DFT code, 10 runs (400 atoms): 416 to 862 s each on 16 vCPUs (AMD EPYC, Intel Xeon)."]}